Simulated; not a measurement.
{"formula": "ZrPdSn", "space_group": "F-43m", "property": "band gap under pressure", "method": {"name": "r²SCAN, from cells of slightly less and more volume with the shape and atoms relaxed, at 0 K", "program": "dft", "known_error": "In our tests of r²SCAN on nine mostly stiff crystals without moments, the gap's dE/d ln V was on average 1.0 eV from the measured one and its dE/dP 7 meV per GPa, though a soft crystal's error per GPa can be many times that."}, "notes": ["The slopes leave out spin–orbit coupling, which can change them.", "The remaining notes are on the crystal's structure and ground state.", "In an intermetallic compound, boride, carbide or silicide of a transition metal, the gap in r²SCAN can be too wide as well as too narrow."], "caution": "Some of these results are doubtful; see the notes after them.", "structure": {"cell": {"a": 6.357}, "sites": [["Zr", "4a", 0, 0, 0], ["Pd", "4c", 0.25, 0.25, 0.25], ["Sn", "4b", 0.5, 0.5, 0.5]], "relaxed_in": "r²SCAN", "starting_structure": "a calculated one from the Materials Project"}, "values": {"gap_slope_with_pressure_meV_per_GPa": 5.9, "gap_slope_with_log_volume_eV": -0.76, "least_direct_gap_slope_with_log_volume_eV": -0.32, "hydrostatic_bulk_modulus_GPa": 129}, "ground_state": {"method": "r²SCAN", "program": "dft", "energy_above_hull_meV_per_atom": 0, "band_gap_eV": 0.56, "band_gap_with_spin_orbit_eV": 0.53, "magnetic_order": "none"}, "notes_on_the_results": {"notes": ["With 2% less and more volume (steps of 0.02 in ln V), and the shape and atoms relaxed, the pressure changes by +2.70 and −2.46 GPa, which is a bulk modulus of 129 GPa.", "The r²SCAN gap changes by +15 meV when squeezed and by −15 meV when stretched, so dE/d ln V is −0.76 eV and dE/dP is 5.9 meV per GPa.", "The least direct gap changes by +5 meV when squeezed and by −7 meV when stretched, so its dE/d ln V is −0.32 eV and its dE/dP is 2.5 meV per GPa.", "A slope of under 1 eV in the volume is within the method's error, so even its sign is unsure.", "The remaining notes are on the crystal's structure and ground state.", "Learned potentials relaxed some other structures of this formula and put them higher, and DFT didn't calculate them, so one may still be lower."]}, "run_times": {"this_property": ["r²SCAN relaxation in a fixed cell, 3 runs (3 atoms, 9×9×9 k-mesh, 1 step): 7 s each on 4 vCPUs (AMD EPYC), summing to 21 s.", "r²SCAN single point with band energies, 3 runs (3 atoms, 7×7×7 k-mesh, bands at 33 k-points): 5 to 6 s each on 4 vCPUs (AMD EPYC), summing to 17 s.", "Together these used 2.5 vCPU-minutes."]}}